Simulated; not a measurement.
{"series": "Ions by the loss of Br from CF₄₋ₙBrₙ, in the gas", "what_changes": "the number of F ligands that Br replaces, n", "about": "These values are gathered from the members' own records, and the series may have further members that aren't given here. A pair of members is compared in the methods that have both. The methods disagree on it if two put it in opposite orders, each by more than any stated margin, and it's otherwise too close to tell if one is within that margin. Signs are counted likewise. A percentage is null where the mean size is within the margin. Agreement between methods doesn't show that they're right.", "quantities": [{"quantity": "the threshold at 0 K of dissociative attachment, with the electron on what is lost, in eV", "methods_and_checks": ["A threshold is the least energy that an electron has to bring for the parts at rest, with no barrier or resonance calculated, and a negative one means that the step gives out energy. Single points in PySCF, in a triple-zeta basis with diffuse functions (quadruple zeta for CCSD(T)), on ωB97X-D3(BJ) structures, with a shared spin–orbit shift and, unless the value is vertical, zero-point energy. A member may never have been made. Each ion has the lowest form that any start reached. Other isomers weren't searched for, and may lie lower. Thresholds of attachment aren't checked against measurements."], "members": [{"member": "e⁻ + CF3Br → CF3 + Br⁻", "ωB97M-V": -0.25, "PBE0-D3(BJ)": -0.35, "r²SCAN-D4": -0.42, "B2GP-PLYP-D3(BJ)": -0.38, "CCSD(T)": -0.3}, {"member": "e⁻ + CF2Br2 → CF2Br + Br⁻", "ωB97M-V": -0.52, "PBE0-D3(BJ)": -0.6, "r²SCAN-D4": -0.69, "B2GP-PLYP-D3(BJ)": -0.59, "CCSD(T)": -0.54}, {"member": "e⁻ + CFBr3 → CFBr2 + Br⁻", "ωB97M-V": -0.75, "PBE0-D3(BJ)": -0.84, "r²SCAN-D4": -0.95, "B2GP-PLYP-D3(BJ)": -0.78, "CCSD(T)": -0.76}], "agreement": {"margin": 0.05, "all methods": {"on_each_member's_sign": {"agree": 3, "disagree": 0}, "on_each_pair's_order": {"agree": 3, "disagree": 0}}, "PBE0-D3(BJ) against ωB97M-V": {"on_each_member's_sign": {"agree": 3, "disagree": 0}, "on_each_pair's_order": {"agree": 3, "disagree": 0}, "mean_difference": -0.09, "mean_absolute_difference_as_percent_of_the_mean_size": 17.8, "mean_absolute_difference_in_changes_between_members_as_percent_of_their_mean_size": 4.0}, "r²SCAN-D4 against ωB97M-V": {"on_each_member's_sign": {"agree": 3, "disagree": 0}, "on_each_pair's_order": {"agree": 3, "disagree": 0}, "mean_difference": -0.18, "mean_absolute_difference_as_percent_of_the_mean_size": 35.5, "mean_absolute_difference_in_changes_between_members_as_percent_of_their_mean_size": 6.0}, "B2GP-PLYP-D3(BJ) against ωB97M-V": {"on_each_member's_sign": {"agree": 3, "disagree": 0}, "on_each_pair's_order": {"agree": 3, "disagree": 0}, "mean_difference": -0.0767, "mean_absolute_difference_as_percent_of_the_mean_size": 15.1, "mean_absolute_difference_in_changes_between_members_as_percent_of_their_mean_size": 20.0}, "CCSD(T) against ωB97M-V": {"on_each_member's_sign": {"agree": 3, "disagree": 0}, "on_each_pair's_order": {"agree": 3, "disagree": 0}, "mean_difference": -0.0267, "mean_absolute_difference_as_percent_of_the_mean_size": 5.3, "mean_absolute_difference_in_changes_between_members_as_percent_of_their_mean_size": 8.0}}}, {"quantity": "the threshold at 0 K of dissociative ionisation, in eV", "methods_and_checks": ["A threshold is the least energy that an electron has to bring for the parts at rest, with no barrier or resonance calculated, and a negative one means that the step gives out energy. Single points in PySCF, in a triple-zeta basis with diffuse functions (quadruple zeta for CCSD(T)), on ωB97X-D3(BJ) structures, with a shared spin–orbit shift and, unless the value is vertical, zero-point energy. A member may never have been made. Each ion has the lowest form that any start reached. Other isomers weren't searched for, and may lie lower. The check that follows covers only the members that are marked as within it. On 16 measured thresholds of dissociative ionisation (of halomethanes, three hydrides and three carbonyls), ωB97M-V is off by a mean of 0.25 eV (2.1%), which passes the limit of 3% that was set beforehand, as do its trends."], "members": [{"member": "e⁻ + CF3Br → CF3⁺ + Br + 2 e⁻", "note": "It's within the check.", "ωB97M-V": 11.89, "PBE0-D3(BJ)": 12.0, "r²SCAN-D4": 12.03, "B2GP-PLYP-D3(BJ)": 11.92, "CCSD(T)": 11.99}, {"member": "e⁻ + CF2Br2 → CF2Br⁺ + Br + 2 e⁻", "note": "It's within the check.", "ωB97M-V": 10.97, "PBE0-D3(BJ)": 11.07, "r²SCAN-D4": 11.07, "B2GP-PLYP-D3(BJ)": 11.0, "CCSD(T)": 11.08}, {"member": "e⁻ + CFBr3 → CFBr2⁺ + Br + 2 e⁻", "note": "It's within the check.", "ωB97M-V": 10.41, "PBE0-D3(BJ)": 10.46, "r²SCAN-D4": 10.4, "B2GP-PLYP-D3(BJ)": 10.42, "CCSD(T)": 10.51}], "agreement": {"margin": 0.05, "all methods": {"on_each_member's_sign": {"agree": 3, "disagree": 0}, "on_each_pair's_order": {"agree": 3, "disagree": 0}}, "PBE0-D3(BJ) against ωB97M-V": {"on_each_member's_sign": {"agree": 3, "disagree": 0}, "on_each_pair's_order": {"agree": 3, "disagree": 0}, "mean_difference": 0.0867, "mean_absolute_difference_as_percent_of_the_mean_size": 0.8, "mean_absolute_difference_in_changes_between_members_as_percent_of_their_mean_size": 4.1}, "r²SCAN-D4 against ωB97M-V": {"on_each_member's_sign": {"agree": 3, "disagree": 0}, "on_each_pair's_order": {"agree": 3, "disagree": 0}, "mean_difference": 0.0767, "mean_absolute_difference_as_percent_of_the_mean_size": 0.8, "mean_absolute_difference_in_changes_between_members_as_percent_of_their_mean_size": 10.1}, "B2GP-PLYP-D3(BJ) against ωB97M-V": {"on_each_member's_sign": {"agree": 3, "disagree": 0}, "on_each_pair's_order": {"agree": 3, "disagree": 0}, "mean_difference": 0.0233, "mean_absolute_difference_as_percent_of_the_mean_size": 0.2, "mean_absolute_difference_in_changes_between_members_as_percent_of_their_mean_size": 1.4}, "CCSD(T) against ωB97M-V": {"on_each_member's_sign": {"agree": 3, "disagree": 0}, "on_each_pair's_order": {"agree": 3, "disagree": 0}, "mean_difference": 0.103, "mean_absolute_difference_as_percent_of_the_mean_size": 0.9, "mean_absolute_difference_in_changes_between_members_as_percent_of_their_mean_size": 0.7}}}, {"quantity": "the threshold at 0 K of dissociative attachment, with the electron on what remains, in eV", "methods_and_checks": ["A threshold is the least energy that an electron has to bring for the parts at rest, with no barrier or resonance calculated, and a negative one means that the step gives out energy. Single points in PySCF, in a triple-zeta basis with diffuse functions (quadruple zeta for CCSD(T)), on ωB97X-D3(BJ) structures, with a shared spin–orbit shift and, unless the value is vertical, zero-point energy. A member may never have been made. Each ion has the lowest form that any start reached. Other isomers weren't searched for, and may lie lower. Thresholds of attachment aren't checked against measurements."], "members": [{"member": "e⁻ + CF3Br → CF3⁻ + Br", "ωB97M-V": 1.15, "PBE0-D3(BJ)": 1.42, "r²SCAN-D4": 1.4, "B2GP-PLYP-D3(BJ)": 1.19, "CCSD(T)": 1.19}, {"member": "e⁻ + CF2Br2 → CF2Br⁻ + Br", "ωB97M-V": 0.38, "PBE0-D3(BJ)": 0.61, "r²SCAN-D4": 0.52, "B2GP-PLYP-D3(BJ)": 0.45, "CCSD(T)": 0.42}, {"member": "e⁻ + CFBr3 → CFBr2⁻ + Br", "ωB97M-V": 0.14, "PBE0-D3(BJ)": 0.25, "r²SCAN-D4": 0.09, "B2GP-PLYP-D3(BJ)": 0.19, "CCSD(T)": 0.12}], "agreement": {"margin": 0.05, "all methods": {"on_each_member's_sign": {"agree": 3, "disagree": 0}, "on_each_pair's_order": {"agree": 3, "disagree": 0}}, "PBE0-D3(BJ) against ωB97M-V": {"on_each_member's_sign": {"agree": 3, "disagree": 0}, "on_each_pair's_order": {"agree": 3, "disagree": 0}, "mean_difference": 0.203, "mean_absolute_difference_as_percent_of_the_mean_size": 36.5, "mean_absolute_difference_in_changes_between_members_as_percent_of_their_mean_size": 15.8}, "r²SCAN-D4 against ωB97M-V": {"on_each_member's_sign": {"agree": 3, "disagree": 0}, "on_each_pair's_order": {"agree": 3, "disagree": 0}, "mean_difference": 0.113, "mean_absolute_difference_as_percent_of_the_mean_size": 26.3, "mean_absolute_difference_in_changes_between_members_as_percent_of_their_mean_size": 29.7}, "B2GP-PLYP-D3(BJ) against ωB97M-V": {"on_each_member's_sign": {"agree": 3, "disagree": 0}, "on_each_pair's_order": {"agree": 3, "disagree": 0}, "mean_difference": 0.0533, "mean_absolute_difference_as_percent_of_the_mean_size": 9.6, "mean_absolute_difference_in_changes_between_members_as_percent_of_their_mean_size": 3.0}, "CCSD(T) against ωB97M-V": {"on_each_member's_sign": {"agree": 3, "disagree": 0}, "on_each_pair's_order": {"agree": 3, "disagree": 0}, "mean_difference": 0.02, "mean_absolute_difference_as_percent_of_the_mean_size": 6.0, "mean_absolute_difference_in_changes_between_members_as_percent_of_their_mean_size": 5.9}}}]}